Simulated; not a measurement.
{"formula": "ZnBeTe2", "space_group": "Pmc2_1", "property": "second-order optical susceptibility", "method": {"name": "r²SCAN perturbation theory to third order, for the electrons at low frequency with the ions held, on the structure from r²SCAN+rVV10", "program": "The DFT code, with our own scripts for the figures over directions", "known_error": "In our tests on 17 crystals with gaps over 1.5 eV in r²SCAN, a main entry was typically 15% from the one measured with infrared light and at worst 3 times it, in NaNO₂, and small entries were far rougher."}, "notes": ["The response has local fields but no excitons, and keeps r²SCAN's own gap, which is about 2.0 eV on its k-mesh, though a mesh can miss the band edges.", "d is half of χ⁽²⁾, in Voigt's notation with x, y and z along a, b and c. Symmetry, and Kleinman's at low frequency, gives the entries that aren't listed, and all change sign in the inverted crystal.", "A powder's d is Kurtz and Perry's root mean square over orientations, which ignores phase matching. The largest d is a size, without its sign.", "The values leave out spin–orbit coupling.", "The remaining notes are on the crystal's structure and ground state.", "The gap in r²SCAN+rVV10 is typically 20 to 30% too narrow, by our tests.", "With spin–orbit coupling a gap in r²SCAN+rVV10 is usually too narrow, so it needn't be nearer the real one than the gap without."], "structure": {"cell": {"a": 4.118, "b": 7.172, "c": 6.815}, "sites": [["Zn", "2a", 0, 0.1702, 0], ["Be", "2b", 0.5, 0.3381, 0.4963], ["Te", "2a", 0, 0.1796, 0.385], ["Te", "2b", 0.5, 0.3486, 0.8568]], "relaxed_in": "r²SCAN+rVV10", "starting_structure": "a calculated one from the Alexandria database"}, "values": {"powder_d_pm_per_V": 15.1, "largest_d_with_pump_and_harmonic_polarised_alike_pm_per_V": 33.7, "light_polarised_for_that_d": "along c", "d_pm_per_V": {"d33": 33.7, "d32": -11.5, "d31": -10.0}, "refractive_indices_for_light_polarised": {"along a": 2.676, "along b": 2.697, "along c": 2.723}, "miller_ratio_pm_per_V": 0.061}, "ground_state": {"method": "r²SCAN+rVV10", "program": "dft", "energy_above_hull_meV_per_atom": 18, "magnetic_order": "none"}, "notes_on_the_results": {"notes": ["Miller's ratio is the powder's d over the cube of the mean linear susceptibility. The run bounds its own numerical error at 0.01 pm/V in an entry of d."]}, "run_times": {"this_property": ["r²SCAN DFPT Raman tensors and χ⁽²⁾ with their ground state (8 atoms, 96 k-points, 360-point k-mesh for the density and further k-points of its own for the field's response): 4.0 min on 16 vCPUs (Intel Xeon)."]}}